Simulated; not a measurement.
{"series": "Ir(C2H4)2(Cp)* → Ir(cyclo[CCHCHCHCH])(C2H4)2* + H* (Cp is cyclopentadienyl, C5H5) on Ir(211)", "what_changes": "the layer that covers the face", "about": "These values are gathered from the members' own records, and the series may have further members that aren't given here. A pair of members is compared in the methods that have both. The methods disagree on it if two put it in opposite orders, each by more than any stated margin, and it's otherwise too close to tell if one is within that margin. Signs are counted likewise. A percentage is null where the mean size is within the margin. Agreement between methods doesn't show that they're right.", "quantities": [{"quantity": "the top above the free molecule, in eV", "methods_and_checks": ["Plane-wave PAW DFT. rev-vdW-DF2 made the structures and vibrations, from starts that learned potentials proposed, and r²SCAN+rVV10, optB88-vdW and RPBE are single points on those structures. optB88-vdW is close kin to rev-vdW-DF2, so their agreement shows little. RPBE has no dispersion, so it binds large fragments too weakly, to the slab and to each other. A star marks what is adsorbed. Energies are electronic, with no zero-point energy unless they say so. PET-MAD ran with D3 dispersion. A covered cell keeps its whole layer, and no barrier to getting through that is counted. Against 15 barriers of small molecules on Ru, Rh, Ir and NiAl, derived from measurements (three are those of functionals that match molecular beams, one of them RPBE), the mean absolute error was 0.41 eV (46% of the mean size) in rev-vdW-DF2, 0.50 (55%) in r²SCAN+rVV10, 0.35 (39%) in optB88-vdW and 0.16 (18%) in RPBE. On average rev-vdW-DF2 put the 7 from the gas 0.56 eV (77%) too low, the 5 splittings on the surface 0.29 eV (31%) too low and the 3 recombinations 0.28 eV (22%) too high. In rev-vdW-DF2, 29 differences between them of over 0.2 eV (0.87 on average) were 58% off, and 86% had the right sign. So rev-vdW-DF2 missed our pass mark (0.2 eV and 25%, with differences under 50% off and 85% right in sign). RPBE met it. Trends between faces are barely tested. No measured case had a halogen, a precursor or a large ligand, or was on Mo or a silicide. That check is of clean faces. Among spectators only two values were checked, water's binding among O on Ru and CO's barrier to burning among O on Rh (with 0.44 of a layer, against the measured 0.5), and the mean absolute error was 0.18 eV (20% of the mean size) in rev-vdW-DF2, 0.33 (37%) in r²SCAN+rVV10, 0.18 (21%) in optB88-vdW and 0.27 (30%) in RPBE. These are too few for a pass."], "members": [{"member": "none", "rev-vdW-DF2": -3.82, "r²SCAN+rVV10": -4.56, "optB88-vdW": -3.51, "RPBE": -0.93}, {"member": "(Cp)*, 3 in the cell, or 1.6 a nm² (Cp is cyclopentadienyl, C5H5)", "note": "Its own record lists doubts.", "rev-vdW-DF2": -2.51, "r²SCAN+rVV10": -3.27, "optB88-vdW": -2.17, "RPBE": 1.21}, {"member": "H*, 10 in the cell, or 5.5 a nm²", "note": "Its own record lists doubts.", "r²SCAN+rVV10": -2.89, "optB88-vdW": -1.75, "RPBE": 0.99}, {"member": "CO*, 14 in the cell, or 7.7 a nm²", "note": "On the lowest proposed path DFT found no saddle, and its start relaxed straight to the products. Its own record lists doubts.", "rev-vdW-DF2": -0.54, "r²SCAN+rVV10": -1.17, "optB88-vdW": -0.46, "RPBE": 3.69}, {"member": "NH*, 14 in the cell, or 7.7 a nm²", "note": "Its own record lists doubts.", "rev-vdW-DF2": -0.32, "r²SCAN+rVV10": -0.64, "optB88-vdW": -0.46, "RPBE": 1.34}, {"member": "O*, 14 in the cell, or 7.7 a nm²", "note": "Its own record lists doubts.", "rev-vdW-DF2": -1.13, "r²SCAN+rVV10": -1.61, "optB88-vdW": -1.3, "RPBE": 1.1}]}]}